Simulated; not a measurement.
{"formula": "GeTe", "space_group": "Fm-3m", "property": "Bader charges", "method": {"name": "r²SCAN+rVV10, with Bader's analysis of the density", "program": "our DFT code", "known_error": "In our tests on over 100 crystals, our DFT code's and VASP's mean charges of an element differed by 0.01 e in the median, and by about 0.3 e at most, in perchlorates, where our DFT code's match a calculation with all the electrons."}, "notes": ["A Bader charge is not an oxidation state: in a salt it's usually smaller, and in an alloy it also counts how the atoms share the space.", "Our own script averages the atoms' charges, and gives any maximum of the density on a bond between two like atoms of a non-metal or metalloid to those atoms.", "The values leave out spin–orbit coupling.", "The remaining notes are on the crystal's structure and ground state.", "A real form can lie above another if it is made at high pressure or temperature. DFT can also misrank two forms, as r²SCAN puts rutile above anatase, and hcp Co above bcc.", "With spin–orbit coupling a gap in r²SCAN+rVV10 is usually too narrow, so it needn't be nearer the real one than the gap without."], "caution": "The crystal's structure or ground state is in some doubt; see the notes after the results.", "values": {"mean_charges_e": {"Ge": 0.43, "Te": -0.43}, "mean_basin_volumes_Å3": {"Ge": 20.1, "Te": 32.4}}, "structure": {"cell": {"a": 5.945}, "sites": [["Ge", "4a", 0, 0, 0], ["Te", "4b", 0.5, 0.5, 0.5]], "relaxed_in": "r²SCAN+rVV10", "starting_structure": "a calculated one from the Materials Project"}, "ground_state": {"method": "r²SCAN+rVV10", "program": "our DFT code", "energy_above_hull_meV_per_atom": 49, "magnetic_order": "none"}, "notes_on_the_results": {"notes": ["The remaining notes are on the crystal's structure and ground state.", "The crystal lies 49 meV per atom above another structure of this formula, one from Alexandria in space group R-3m, whose strongest bonds, judged by their lengths, form layers.", "In r²SCAN+rVV10, a gap as narrow as this crystal's is often half the real one, or less."]}, "run_times": {"this_property": ["Our DFT code, r²SCAN+rVV10 single point with Bader charges (2 atoms, 9×9×9 k-mesh): 4 s on 4 vCPUs (AMD EPYC)."]}}